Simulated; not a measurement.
{"formula": "YGeTe4", "space_group": "Cmc2_1", "property": "Bader charges", "method": {"name": "r²SCAN+rVV10, with Bader's analysis of the density", "program": "our DFT code", "known_error": "In our tests on over 100 crystals, our DFT code's and VASP's mean charges of an element differed by 0.01 e in the median, and by about 0.3 e at most, in perchlorates, where our DFT code's match a calculation with all the electrons."}, "notes": ["Sites are numbered by element in the order of the structure's list, and are given only where an element's atoms differ by 0.05 e or more.", "A Bader charge is not an oxidation state: in a salt it's usually smaller, and in an alloy it also counts how the atoms share the space.", "Our own script averages the atoms' charges, and gives any maximum of the density on a bond between two like atoms of a non-metal or metalloid to those atoms.", "Electrons between the atoms, as in an electride, count as an atom's unless the density has a maximum there.", "The values leave out spin–orbit coupling."], "structure": {"cell": {"a": 4.015, "b": 16.491, "c": 11.51}, "sites": [["Y", "4a", 0, 0.1598, 0], ["Ge", "4a", 0, 0.2747, 0.2188], ["Te", "4a", 0, 0.1169, 0.7383], ["Te", "4a", 0, 0.2081, 0.4298], ["Te", "4a", 0, 0.4047, 0.6965], ["Te", "4a", 0, 0.486, 0.4902]], "relaxed_in": "r²SCAN+rVV10", "starting_structure": "a calculated one from the Alexandria database"}, "values": {"mean_charges_e": {"Y": 1.76, "Ge": 0.22, "Te": -0.49}, "charges_of_unlike_sites_e": {"Te1": -0.46, "Te2": -0.74, "Te3": -0.39, "Te4": -0.39}, "mean_basin_volumes_Å3": {"Y": 15.9, "Ge": 22.0, "Te": 38.2}}, "ground_state": {"method": "r²SCAN+rVV10", "program": "our DFT code", "energy_above_hull_meV_per_atom": 79, "magnetic_order": "none"}, "run_times": {"this_property": ["Our DFT code, r²SCAN+rVV10 single point with Bader charges (12 atoms, 270 k-points): 39 s on 16 vCPUs (Intel Xeon)."]}}